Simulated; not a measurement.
{"formula": "Mg2Cr3TiS8", "space_group": "R-3m", "property": "relaxed structure and formation energy", "method": {"name": "r²SCAN", "program": "dft", "known_error": "On compounds other than oxides and halides in our tests, it missed measured formation enthalpies by 0.06 eV per atom and volumes by 1.6% on average. Its competing phases and elements may have used any of our builds. Put on one zero, their energies agreed within 0.13 meV per atom in nine of ten, but about one magnetic run in fifty ended in another state."}, "notes": ["A learned potential took the relaxation's first steps, and DFT finished it. No distortion of lower symmetry was looked for, except any that an order of spins or orbitals brings, so the crystal may be unstable against one.", "The hull is built from a list of measured and predicted phases of these elements, in the same method. Most of those were relaxed by a learned potential and then loosely by DFT, which in a few left the potential's cell as it was.", "In our tests the cohesive energies of 22 transition metals missed by 0.4 eV per atom on average, and a compound carries its elements' errors in proportion.", "A label such as S1 counts that element's sites, in the structure's order.", "Our list of phases has no other structure of this formula, so none was compared.", "The relaxed crystal is itself among the listed phases, one from the Materials Project.", "r²SCAN can choose the wrong magnetic order, or give one to a crystal that really has none."], "caution": "Some of these results are doubtful; see the notes after them.", "values": {"formation_energy_eV_per_atom": -1.322, "energy_above_hull_meV_per_atom": 27, "cohesive_energy_eV_per_atom": 4.34, "band_gap_eV": 0.36, "gap_is_direct": false, "least_direct_gap_eV": 0.46, "density_g_per_cm3": 3.15, "volume_Å3_per_atom": 19.16, "magnetic_order": "ferromagnetic", "kind_of_order_is_decided_in_this_method": true, "net_moment_μB_per_formula_unit": 10.0, "dimensions_of_bonding": 3, "is_polar": false, "nearest_neighbours_Å": {"Mg–S": 2.42, "Cr–S": 2.43, "Ti–S": 2.48}, "neighbours": {"Mg": "4 S (3 at 2.42 and 1 at 2.44 Å) [MgS₄ tetrahedron]", "Cr": "6 S (4 at 2.43 and 2 at 2.44 Å) [CrS₆ octahedron, angles 84 to 96°]", "Ti": "6 S at 2.48 Å [TiS₆ octahedron, angles 84 to 96°]", "S1": "3 Cr at 2.44 Å and 1 Mg at 2.44 Å", "S2": "1 Mg at 2.42 Å, 2 Cr at 2.43 Å and 1 Ti at 2.48 Å"}, "shortest_distances_of_other_pairs_Å": {"Cr–Ti": 3.61, "Cr–Cr": 3.63}, "lowest_mixture_of_other_formulas": [{"formula": "MgCr2S4", "space_group": "Fd-3m", "share_of_atoms": 0.75, "formation_energy_eV_per_atom": -1.248, "structure_is_from": "the Materials Project"}, {"formula": "Ti2S3", "space_group": "Cc", "share_of_atoms": 0.179, "formation_energy_eV_per_atom": -1.641, "structure_is_by_analogy": true}, {"formula": "MgS", "space_group": "Fm-3m", "share_of_atoms": 0.071, "formation_energy_eV_per_atom": -1.677, "structure_is_from": "the Materials Project"}], "energy_above_that_mixture_meV_per_atom": 27}, "structure": {"cell": {"a": 7.256, "c": 17.653}, "sites": [["Mg", "6c", 0, 0, 0.3759], ["Cr", "9d", 0.5, 0, 0.5], ["Ti", "3a", 0, 0, 0], ["S", "6c", 0, 0, 0.2376], ["S", "18h", 0.1523, 0.8477, 0.0893]], "relaxed_in": "r²SCAN", "before_relaxation": {"source": "a calculated one from the Materials Project", "space_group": "R-3m", "cell": {"a": 7.285, "c": 17.652}, "sites": [["Mg", "6c", 0, 0, 0.3753], ["Cr", "9d", 0.5, 0, 0.5], ["Ti", "3a", 0, 0, 0], ["S", "6c", 0, 0, 0.2366], ["S", "18h", 0.1516, 0.8484, 0.0893]]}}, "notes_on_the_results": {"notes": ["Through its 4 S, Mg shares corners with 9 Cr and 3 Ti. Through its 6 S, Cr shares edges with 4 Cr and 2 Ti, and corners with 6 Mg. Through its 6 S, Ti shares edges with 6 Cr, and corners with 6 Mg.", "The formation energy is relative to hcp Mg, antiferromagnetic bcc Cr, ω-Ti (lower in r²SCAN than its usual form) and orthorhombic S₈.", "The band gap is indirect, from a point near k = (0.24, 0.22, 1.46) to a point near k = (0, 0.45, 0.88). Both edges of the gap belong to the majority spin. The least direct gap within one spin lies at a point near k = (0, 0.55, 0.71). Here k is in the reciprocal axes of the conventional cell.", "Without a U, the gap in r²SCAN of a compound with moments on an open d shell can be several times too narrow."]}, "run_times": {"relaxation_and_ground_state": ["The learned potential PET-OMat, first guess at the structure, which DFT may not use (14 atoms): 10 s on 4 vCPUs (AMD EPYC).", "r²SCAN single point, 14 runs: from 5 s (14 atoms, 50 k-points, light settings) to 2.3 min (56 atoms, 49 k-points, spin-polarised) on 4 vCPUs, summing to 9.6 min.", "r²SCAN single point, 7 runs (spin-polarised): from 6 s (28 atoms, 25 k-points, light settings) to 43 s (28 atoms, 32 k-points, light settings) on 16 vCPUs, summing to 2.3 min.", "r²SCAN relaxation (14 atoms, 4×4×4 k-mesh, spin-polarised, 5 steps): 32 s on 4 vCPUs (Intel Xeon Platinum 8375C).", "r²SCAN relaxation (28 atoms, 32 k-points, spin-polarised, 5 steps): 4 s on one H100 GPU.", "r²SCAN relaxation (56 atoms, 16 k-points, spin-polarised, 5 steps): 36 s on 16 vCPUs (AMD EPYC).", "r²SCAN single point with band energies, 4 runs (14 atoms, 196 k-points, spin-polarised): from 21 s (bands at 29 k-points) to 1.7 min (bands at 62 k-points) on 4 vCPUs (Intel Xeon), summing to 3.7 min.", "Together these used 1.7 vCPU-hours and 4 s of an H100."]}}